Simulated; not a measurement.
{"formula": "Mo2Ir3B5", "space_group": "Imm2", "property": "surface energy and work function", "of": {"face": "(0 3 1)", "terminations": ["half a plane of B, with Mo at 0.34 Å beneath it as cut", "half a plane of B, with Ir at 0.43 Å beneath it as cut"]}, "method": {"name": "r²SCAN on a slab", "program": "dft", "known_error": "In our r²SCAN tests, work functions were 0.2 eV too low on average and up to 0.7 (37 faces of 16 crystals), and five elements' mean surface energies within 21% of measurement; compounds' are untested."}, "notes": ["The surface stress is rough: in our test on one face of a metal, it went from 0.8 to 1.9 N/m with the mesh and the thickness.", "The cut leaves half of one plane on each side, and a face that ends in a whole plane can have very different values.", "The slab's two sides differ, so its energy and stress are their means, and any pair of numbers is in the order of the terminations.", "The slab is bare and stoichiometric. A learned potential (PET-OMat) chose its cut and starting positions, from which r²SCAN relaxed it, with its middle held. A reconstruction may have been missed, and no other thickness was tried.", "The values leave out spin–orbit coupling."], "values": {"mean_surface_energy_J_per_m2": 3.21, "work_function_eV": [4.56, 5.33], "mean_tensile_surface_stress_averaged_over_directions_N_per_m": 2.5, "outer_atoms_move_out_from_slab_middle_A": [{"B": -0.06}, {"B": -0.41}]}, "structure": {"cell": {"a": 2.884, "b": 15.646, "c": 4.699}, "sites": [["Mo", "4d", 0, 0.3484, 0], ["Ir", "2a", 0, 0, 0.4976], ["Ir", "4d", 0, 0.0941, -0.0009], ["B", "2b", 0, 0.5, 0.3402], ["B", "4d", 0, 0.2202, 0.1979], ["B", "4d", 0, 0.2211, 0.8007]], "relaxed_in": "r²SCAN", "starting_structure": "a calculated one, made by putting other elements into a structure from the Materials Project or the Crystallography Open Database and relaxing it with the learned potential PET-OMat", "slab": {"atoms": 30, "thickness_A": 10.5, "surface_cell": {"a": 2.88, "b": 10.63, "gamma": 82.2}}}, "ground_state": {"method": "r²SCAN", "program": "dft", "energy_above_hull_meV_per_atom": 0, "magnetic_order": "none"}, "notes_on_the_results": {"notes": ["The cut breaks 19.8 Mo–Ir (2.78 to 2.90 Å), 13.2 Mo–B (2.20 to 2.86 Å), 9.9 Ir–B (2.18 to 2.19 Å), 9.9 Ir–Ir (2.77 to 2.94 Å) and 3.3 B–B (1.87 Å) bonds per nm², for the two new faces together.", "Another cut of this face gives 3.25 J/m², as the mean of its two sides."]}, "run_times": {"this_property": ["The learned potential PET-OMat, first guess at the structure, which DFT may not use (10 atoms): 8 s on 4 vCPUs (AMD EPYC).", "The learned potential PET-OMat, screening and relaxations of candidate slabs, 4 runs (at most 112 atoms): from 36 s (1 face) to 5.3 min (13 faces) on 16 vCPUs, summing to 8.4 min.", "r²SCAN relaxation in a fixed cell, 6 runs (cell with vacuum): from 22 s (20 atoms, 104 k-points, 6 steps) to 2.4 min (30 atoms, 65 k-points, 8 steps) on 16 vCPUs, summing to 9.0 min.", "r²SCAN single point, 10 runs: from 21 s (20 atoms, 228 k-points, cell with vacuum) to 86 s (30 atoms, 114 k-points, cell with vacuum) on 16 vCPUs, summing to 9.1 min.", "Together these used 7.1 vCPU-hours.", "These runs were for 6 cuts of its faces together."]}}